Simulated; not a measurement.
{"formula": "BeGeAs2", "space_group": "I-42d", "property": "point defect", "of": {"defect": "O on As's site"}, "method": {"name": "HSE06 supercell at one k-point, with the atoms held where r²SCAN left them after a search in PBEsol, and corrected for its size", "program": "VASP 6.6.1, with our DFT code for the band gap and the permittivities, our DFT code for the step to the valence-band top, and pydefect 0.10.1 for the correction", "known_error": "Twenty donors' levels were 0.13 eV from measured ones on average, but the eight deeper than 0.1 eV were 0.3 off and the worst 1.2. Any check of this hybrid's levels against measurement, here or in the notes, used r²SCAN's step from the supercell's highest filled level to the valence-band top. None was repeated with the hybrid's own step, which is used here. That step is calculated in our DFT code, and is taken to be the same in VASP."}, "notes": ["Charges from +1 to −3 were calculated, in a supercell of 48 atoms whose images lie 10.1 Å apart. There, at one mean-value k-point, away from Γ, VASP relaxed 17 defect structures with PBEsol, and then, with r²SCAN, the best at each charge that the defect held. A relaxation stops, often at its first step in the second functional, once it is predicted to gain under 4 meV more in the first or 8 meV in the second, and that gain is counted. One that runs out of steps may have up to 50 meV left. The size correction (after Kumagai and Oba) uses a static permittivity of 12.1 to 12.3 by axis.", "Only the nearest neighbours are listed, so longer bonds may be left out."], "caution": "Some of these results are doubtful; see the notes after them.", "structure": {"cell": {"a": 5.4, "c": 10.849}, "sites": [["Be", "4a", 0, 0, 0], ["Ge", "4b", 0, 0, 0.5], ["As", "8d", 0.2217, 0.25, 0.125]], "relaxed_in": "r²SCAN", "starting_structure": "a calculated one from the Materials Project"}, "values": {"host_band_gap_eV": 1.3, "stable_charges": [0, -1, -2], "transition_levels": [{"charges": "0/-1", "above_valence_band_eV": 0.6, "below_conduction_band_eV": 0.69}, {"charges": "-1/-2", "above_valence_band_eV": 1.04, "below_conduction_band_eV": 0.25}]}, "ground_state": {"method": "r²SCAN", "program": "our DFT code", "energy_above_hull_meV_per_atom": 0, "magnetic_order": "none"}, "notes_on_the_results": {"notes": ["VASP then ran HSE06 on five of the defect's structures and on the perfect cell, with the atoms held. Those are the states that were stable in r²SCAN or might become so, and the hybrid hasn't tested any other charge. The valence-band top is the perfect cell's highest level, moved by HSE06's own step from its k-point to the true top, and the gap of 1.3 eV is HSE06's by our DFT code. The step from the perfect cell's highest filled level to the valence-band top is 0.67 eV, by two HSE06 runs in our DFT code on r²SCAN's structures: the perfect supercell at its one k-point, and the crystal's own cell on a k-mesh. Having only one k-point shifts that level, usually downwards through the exact exchange, and counting the step from it cancels that error.", "As the Fermi level rises through the gap, the defect's charge goes from 0 to −1, then −2. (0/−1) lies 0.60 eV above the valence-band top and 0.69 eV below the conduction-band bottom. (−1/−2) lies 1.04 eV above the valence-band top and 0.25 eV below the conduction-band bottom. No positive state was found to be stable in the gap (though the crossing (+1/0) lies only 0.14 eV inside the valence band).", "Counting from the valence-band top, the study from r²SCAN's energies, in the same gap, has (0/−1) at 0.57 eV; (−1/−2) at 0.92 eV.", "At a charge of 0, with one unpaired electron and 52% of the atoms' spin on one Ge, it has 2 Be at 1.66 Å and 1 Ge at 1.98 Å, where As had 2 Be at 2.26 Å and 2 Ge at 2.43 Å (of which 1 Ge is now 3.04 Å away), and lies 0.6 Å off the site. At a charge of −1, it has 2 Be at 1.65 Å and 1 Ge at 1.96 Å, where As had 2 Be at 2.26 Å and 2 Ge at 2.43 Å (of which 1 Ge is now 2.95 Å away), and lies 0.7 Å off the site. At a charge of −2, with one unpaired electron and 42% of the atoms' spin on two Ge, it has 2 Be at 1.50 Å, where As had 2 Be at 2.26 Å and 2 Ge at 2.43 Å (of which 2 Ge are now 2.72 to 2.81 Å away), and lies 0.9 Å off the site.", "That near the conduction-band bottom, and at so high a charge, (−1/−2) may not lie in the gap at all, given the error of the correction for the cell's size.", "The remaining notes are on the crystal's structure and ground state.", "At its size, the gap in r²SCAN is typically 20 to 40% too narrow, by our tests, and can be under half the real one."]}, "run_times": {"this_property": ["Our DFT code, r²SCAN single point (8 atoms, 75 k-points): 8 s on 4 vCPUs (AMD EPYC).", "Our DFT code, HSE06 single point with band energies (8 atoms, 5×5×5 k-mesh, bands at 4 k-points): 63 s on 16 vCPUs (AMD EPYC).", "Our DFT code, r²SCAN single point with band energies (8 atoms, 147 k-points, bands at 4 k-points): 8 s on 4 vCPUs (AMD EPYC).", "Our DFT code, r²SCAN DFPT Γ-point phonons, permittivity and Born charges with their ground state (8 atoms, 147 k-points, 8×8×8 k-mesh for the density and further k-points of its own for the field's response): 3.5 min on 4 vCPUs (Intel Xeon 6975P-C).", "pydefect, finite-size charge corrections, 22 runs: 2 to 5 s each on 4 vCPUs (Intel Xeon), summing to 49 s.", "Our DFT code, HSE06 single point of the perfect supercell for the step to the valence-band top (48 atoms, 1 k-point): 26 s on 16 vCPUs (Intel Xeon).", "Our DFT code, HSE06 single point with band edges for the step to the valence-band top (8 atoms, 125 k-points): 17 s on 16 vCPUs (Intel Xeon).", "Its runs, timed or not, include those on the perfect crystal, and the semilocal search for the defect's structures."]}}